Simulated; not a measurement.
{"formula": "BaSb2O6", "space_group": "P-31m", "property": "point defect", "of": {"defect": "C on O's site"}, "method": {"name": "r²SCAN supercell at one k-point, searched from several starting structures in PBEsol, relaxed in VASP, given its energies by single points in our DFT code, corrected for its size, and set against HSE06's band edges", "program": "VASP 6.6.1 for the supercells' structures, with our DFT code for their energies, our DFT code for the band edges and the permittivity, and pydefect 0.10.1 for the correction", "known_error": "Twenty-four acceptors' levels were 0.26 eV from measured ones on average, and mostly too deep; formation energies were 0.5 eV off for Schottky and Frenkel pairs, nearly all in halides, and a like calculation of neutral oxygen vacancies was 0.8 eV off. All those tests but the oxygen vacancies' had VASP's energies for the supercells, and not our DFT code's. The cells weren't relaxed again in our DFT code, which would usually change the energies only slightly. A capture's relaxation and emission peak are more sensitive to that."}, "notes": ["Charges from +4 to −2 were calculated, in a supercell of 72 atoms whose images lie 10.6 Å apart. There, at one mean-value k-point, away from Γ, VASP relaxed 26 defect structures with PBEsol, and then, with r²SCAN, the best at each charge that the defect held. A relaxation stops, often at its first step in the second functional, once it is predicted to gain under 4 meV more in the first or 8 meV in the second, and that gain is counted. One that runs out of steps may have up to 50 meV left. The size correction (after Kumagai and Oba) uses a static permittivity of 7.7 to 10.1 by axis.", "The remaining notes are on the crystal's structure and ground state.", "The gap in r²SCAN is typically 20 to 30% too narrow, by our tests."], "caution": "Some of these results are doubtful; see the notes after them.", "structure": {"cell": {"a": 5.323, "c": 5.808}, "sites": [["Ba", "1a", 0, 0, 0], ["Sb", "2d", "1/3", "2/3", 0.5], ["O", "6k", 0.3851, 0, 0.6928]], "relaxed_in": "r²SCAN", "starting_structure": "a measured one from the Crystallography Open Database"}, "values": {"host_band_gap_eV": 4.83, "stable_charges": null, "transition_levels": [{"charges": "+4/+2", "above_valence_band_eV": 1.07, "below_conduction_band_eV": 3.76}, {"charges": "+2/0", "above_valence_band_eV": 3.07, "below_conduction_band_eV": 1.76}, {"charges": "0/-1", "above_valence_band_eV": 4.07, "below_conduction_band_eV": 0.76}, {"charges": "-1/-2", "above_valence_band_eV": 4.17, "below_conduction_band_eV": 0.66}], "formation_energy_with_fermi_level_at_valence_band_top_eV": {"+4": -2.62, "+3": -1.53, "+2": -0.49, "+1": 2.67, "0": 5.65, "-1": 9.72, "-2": 13.89}, "formation_energy_with_fermi_level_in_mid_gap_eV": 4.34, "growth_for_these_energies": {"favours_the_defect": "most", "chemical_potentials_from_elements_at_0_K_eV": {"C": -0.6, "O": -2.34}, "in_equilibrium_with": ["elemental Sb", "solid Sb₂O₃ from the Materials Project", "solid BaCO₃ from the Materials Project"]}, "unpaired_electrons": {"+4": 0, "+2": 0, "0": 0, "-1": 1, "-2": 0}}, "ground_state": {"method": "r²SCAN", "program": "our DFT code", "energy_above_hull_meV_per_atom": 0, "magnetic_order": "none"}, "notes_on_the_results": {"notes": ["Aligned by the mean electrostatic potential, HSE06's valence-band top lies 0.80 eV below r²SCAN's, and its conduction-band bottom 0.31 eV above r²SCAN's, whose gap is 3.72 eV with the supercell's settings. These values leave out spin–orbit coupling, which hardly changes the ground state's gap. Unless it is said below, a deep level stays put while those edges move, so its depth changes by that edge's shift.", "The formation energies and levels are from single points in our DFT code with r²SCAN, at the same k-point, on the structures that VASP relaxed: the perfect cell's and the defect's at charges of +4, +3, +2, +1, 0, −1 and −2. The elements' energies are our DFT code's too, as the chemical potentials are. The structures, the spins, the orbitals that decide which states count and the relaxation that follows a capture are VASP's. So are r²SCAN's own gap and band edges above, and the energy by which the perfect crystal traps a carrier, which therefore compares only roughly with the energies here.", "The level (+4/+2) takes more than one electron at once, but there the charge +3 lies 0.03 eV higher, so near that a negative U isn't shown. The level (+2/0) takes more than one electron at once, but there the charge +1 lies 0.09 eV higher, so near that a negative U isn't shown.", "At a charge of −2, it has 1 O at 1.18 Å, where O had 2 Sb at 2.00 Å and 1 Ba at 2.72 Å (of which 1 Ba is now 2.98 Å away and 2 Sb are now 2.56 to 3.17 Å away), and lies 1.4 Å off the site, and one O atom has moved 1.6 Å off its site. At a charge of −1, with one unpaired electron and 58% of the atoms' spin on one Sb and two O, it has 1 O at 1.16 Å, where O had 2 Sb at 2.00 Å and 1 Ba at 2.72 Å (of which 1 Ba is now 2.99 Å away and 2 Sb are now 2.66 to 3.51 Å away), and lies 1.6 Å off the site, and one O atom has moved 1.7 Å off its site. At a charge of 0, it has 1 O at 1.16 Å, where O had 2 Sb at 2.00 Å and 1 Ba at 2.72 Å (of which 1 Ba is now 3.02 Å away and 2 Sb are now 2.86 to 4.04 Å away), and lies 1.8 Å off the site, and one O atom has moved 1.7 Å off its site. At a charge of +2, it has 1 O at 1.16 Å, where O had 2 Sb at 2.00 Å and 1 Ba at 2.72 Å (of which 1 Ba is now 4.15 Å away and 2 Sb are now 2.85 to 4.86 Å away), and lies 2.9 Å off the site, and one O atom has moved 1.3 Å off its site. At a charge of +4, it has 1 O at 1.16 Å, where O had 2 Sb at 2.00 Å and 1 Ba at 2.72 Å (of which 1 Ba is now 3.02 Å away and 2 Sb are now 3.18 to 3.47 Å away), and lies 1.7 Å off the site, and one O atom has moved 1.5 Å off its site.", "O₂ is taken as no richer than at 1000 K and 1 bar, and all else is at 0 K. With the Fermi level less than 0.66 eV above the valence-band top its energy is below zero, so it would form until it had pushed the Fermi level back.", "The size correction reaches 3.4 eV, so the energy at a charge of +4 and +3 is less sure. By this method, the last hole at a charge of +4 is bound hardly more deeply, if at all, than one that traps itself in the perfect crystal, which gains 1.00 eV with its self-interaction avoided. So it may belong or pass to the host, and that charge may not be stable. The charge −1 is stable by only 0.05 eV, which is within this method's error, so it may not be stable at all. No charge more positive than +4 was calculated, though it may reach one, so a level may be missing, and the formation energy too high. At a charge of +2 it has moved so far that it is really an interstitial beside a vacancy. Only the nearest neighbours are listed, so longer bonds may be left out. HSE06 often makes so wide a gap too narrow, by a few tenths of an eV or, in the widest, by over 2 eV, so levels may lie further from one edge or both than is given, and one just inside the true gap may be missed. The edges' error also passes into the formation energies of charged states, and of those with a shallow or localised carrier.", "With two or more holes, this defect may have a lower structure than the search found, since the atoms around it can then bond or move in more ways than were tried. So the values that this is likeliest to change aren't given, and the others are for the structures that were found.", "The remaining notes are on the crystal's structure and ground state.", "Learned potentials relaxed some other structures of this formula and put them higher, and DFT didn't calculate them, so one may still be lower."]}, "run_times": {"this_property": ["Our DFT code, r²SCAN single point, 9 runs: from 6 s (9 atoms, 81 k-points) to 63 s (72 atoms, 1 k-point) on 4 vCPUs, summing to 5.5 min.", "Our DFT code, HSE06 single point with band energies (9 atoms, 4×4×4 k-mesh, bands at 2 k-points): 26 s on 16 vCPUs (AMD EPYC).", "Our DFT code, r²SCAN single point with band energies (9 atoms, 180 k-points, bands at 4 k-points): 10 s on 4 vCPUs (AMD EPYC).", "Our DFT code, r²SCAN DFPT Γ-point phonons, permittivity and Born charges with their ground state (9 atoms, 81 k-points, further k-points of its own for the field's response): 18 s on 16 vCPUs (AMD EPYC).", "pydefect, finite-size charge corrections, 29 runs: 2 to 4 s each on 4 vCPUs (AMD EPYC), summing to 84 s.", "Its runs, timed or not, include those on the perfect crystal, and any on an element, but not those behind its hull of competing phases."]}}